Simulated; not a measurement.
{"formula": "Sr2MoO4", "space_group": "I4/mmm", "property": "surface energy and work function", "of": {"face": "(1 0 1)", "terminations": ["O, with Sr at 0.56 Å beneath it as cut", "Sr, with O at 0.72 Å beneath it as cut"]}, "method": {"name": "r²SCAN on a slab", "program": "dft", "known_error": "In our r²SCAN tests on four faces of Fe and Ni, work functions were 0.25 to 1.0 eV too low, and Fe's mean surface energy matched measurement; other magnets' are untested."}, "notes": ["The slab was started in the crystal's magnetic order, and no other was tried at the face.", "The surface stress is rough: in our test on one face of a metal, it went from 0.8 to 1.9 N/m with the mesh and the thickness.", "The moments are sizes, for each element's outermost atoms, however deep those lie. Each is within a sphere whose radius is about 0.4 of its atom's shortest bond, so a change in that bond at the face changes the value by that alone.", "The cut breaks 30.6 Sr–O (2.72 to 2.79 Å) and 3.8 Mo–O (1.99 Å) bonds per nm², for the two new faces together.", "The slab's two sides differ, so its energy and stress are their means, and any pair of numbers is in the order of the terminations.", "In r²SCAN+U (U = 2.7 eV on Mo) the crystal is a metal. Here it's relaxed and cut without the U, since our slabs can't be started from the orbitals that it fills with one. The slab's d or f electrons may still have settled in other orbitals than the crystal's, which isn't checked directly.", "The slab's atoms weren't shaken in DFT, so any distortion that orders the orbitals at the face may have been missed. In our tests with a U on six faces whose ions have a choice of orbitals, shaking lowered two surface energies, by 12 and 23%.", "The slab is bare and stoichiometric. A learned potential (PET-OMat) chose its cut and starting positions, from which r²SCAN relaxed it, with its middle held. A reconstruction may have been missed, and no other thickness was tried.", "The remaining notes are on the crystal's structure and ground state.", "Without a U, r²SCAN can turn an insulating oxide or halide with moments into a metal.", "r²SCAN can give a metal moments that are too large, or that the real one lacks, and can choose the wrong order."], "caution": "Some of these results are doubtful; see the notes after them.", "values": {"mean_surface_energy_J_per_m2": 1.23, "work_function_eV": [2.63, 2.62], "mean_tensile_surface_stress_averaged_over_directions_N_per_m": 0.1, "outer_atoms_move_out_from_slab_middle_A": [{"O": -0.24}, {"Sr": -0.3}], "moment_within_spheres_of_topmost_atoms_μB": [{"Mo": 0.41}, {"Mo": 1.04}], "their_moment_within_spheres_in_the_crystal_μB": [{"Mo": 0.85}, {"Mo": 0.85}]}, "structure": {"cell": {"a": 3.934, "c": 12.818}, "sites": [["Sr", "4e", 0, 0, 0.352], ["Mo", "2a", 0, 0, 0], ["O", "4c", 0, 0.5, 0], ["O", "4e", 0, 0, 0.1629]], "relaxed_in": "r²SCAN", "starting_structure": "a calculated one from the Materials Project", "slab": {"atoms": 28, "thickness_A": 15.2, "surface_cell": {"a": 3.89, "b": 6.99, "gamma": 106.2}}}, "ground_state": {"method": "r²SCAN", "program": "dft", "energy_above_hull_meV_per_atom": 0, "magnetic_order": "antiferromagnetic"}, "notes_on_the_results": {"notes": ["The final run, on a finer mesh than the relaxation's, leaves forces of up to 0.09 eV/Å, so the moves are rough.", "Another cut of this face gives 1.25 J/m².", "The remaining notes are on the crystal's structure and ground state.", "In its magnetic order, a distortion strains the crystal by up to 1.1%, which is averaged out in the structure that is given."]}, "run_times": {"this_property": ["The learned potential PET-OMat, first guess at the structure, which DFT may not use (14 atoms): 6 s on 4 vCPUs (AMD EPYC).", "The learned potential PET-OMat, screening and relaxations of candidate slabs, 4 runs: from 47 s (at most 96 atoms, 1 face) to 4.8 min (at most 96 atoms, 10 faces) on 16 vCPUs, summing to 9.5 min.", "r²SCAN relaxation in a fixed cell, 4 runs (spin-polarised, cell with vacuum): from 83 s (28 atoms, 50 k-points, 5 steps) to 55 min (56 atoms, 30 k-points, 8 steps) on 16 vCPUs (AMD EPYC), summing to 1.7 h.", "r²SCAN single point, 8 runs (spin-polarised): from 56 s (14 atoms, 1,078 k-points) to 23 min (56 atoms, 70 k-points, cell with vacuum) on 16 vCPUs (AMD EPYC), summing to 56 min.", "r²SCAN single point with band energies (56 atoms, 48 k-points, bands at 17 k-points, spin-polarised, cell with vacuum): 45 min on 16 vCPUs (AMD EPYC).", "Together these used 56 vCPU-hours.", "These runs were for 4 cuts of its faces together."]}}